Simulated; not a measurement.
{"formula": "Ti2Ge3Si", "space_group": "C222_1", "property": "optical response and colour of a metal", "method": {"name": "r²SCAN", "program": "dft", "known_error": "In our tests on 21 metals, its reflectance near 633 nm missed the measured one by 4 percentage points in the median, but by 19 to 28 in copper, TiN and AuAl₂, and in an earlier test by 38 in VN."}, "notes": ["The spectrum is that of independent particles, without local fields or spin–orbit coupling. The free electrons' damping isn't calculated, but taken as 0.1 eV. The transitions between bands are smeared by 0.1 eV, and their lifetimes, which would smooth peaks and dips, are left out.", "A reflectance is a flat surface's at normal incidence, and the colour is that of its mirror reflection in daylight. They and ε are means over polarisations. The film is free-standing and has that mean ε, and the sunlight is AM1.5G. The sphere is far smaller than the wavelength, and a value for a range is a mean over photon energy. The dip is the lowest clear local minimum from 390 to 750 nm, and its place is only rough.", "The lowest plasmon is taken as the first energy at which ε₁ rises through zero with an ε₂ under 2, or under 5 if that zero is sharp. The strongest peak of energy loss can lie far higher. Over 8 eV ε₁ often grazes zero, so the plasmon can be many eV wide, and another zero could have counted. Its energy hasn't been tested against measurement."], "structure": {"cell": {"a": 4.967, "b": 8.526, "c": 8.701}, "sites": [["Ti", "4a", 0.2468, 0, 0], ["Ti", "4b", 0, 0.2484, 0.25], ["Ge", "4b", 0, 0.5824, 0.25], ["Ge", "8c", 0.2443, 0.1661, 0.5032], ["Si", "4b", 0, 0.9156, 0.25]], "relaxed_in": "r²SCAN", "starting_structure": "an ordered model of a disordered alloy, made by putting other elements into a structure from the Materials Project or the Crystallography Open Database and relaxing it with the learned potential PET-OMat"}, "values": {"unscreened_plasma_energy_of_free_electrons_eV": 5.01, "least_unscreened_plasma_energy_over_polarisations_eV": 4.85, "polarisation_of_plasmon_and_onset": "none, as they are those of the mean ε", "lowest_plasmon_eV": 18.78, "interband_onset_eV": null, "reflectance_percent": {"450 nm": 54, "550 nm": 50, "633 nm": 51, "650 nm": 51}, "permittivity_at_633_nm": {"ε1": 6.3, "ε2": 22}, "dip_in_reflectance": {"wavelength_nm": 540, "reflectance_percent": 50}, "interband_ε2": {"0.5 eV": 28, "0.75 eV": 38, "1 eV": 29, "1.25 eV": 27, "1.5 eV": 25, "2 eV": 22, "3 eV": 21, "5 eV": 17}, "colour_CIELAB": {"L*": 76, "a*": 2, "b*": -2, "C*": 3}, "sunlight_absorbed_by_an_opaque_piece_percent": 44, "daylight_through_a_10_nm_film_percent": 21, "width_of_hyperbolic_range_eV": 0.0, "absorption_of_a_small_sphere_in_water_um2_per_um3": {"400 to 700 nm": 9.9, "700 to 1350 nm": 5.1}, "mean_interband_ε2_from_800_to_2500_nm": 30}, "ground_state": {"method": "r²SCAN", "program": "dft", "energy_above_hull_meV_per_atom": 77, "magnetic_order": "none"}, "notes_on_the_results": {"notes": ["The free electrons' plasma energy is 5.01 eV (5.2 along a, 5.0 along b and 4.9 along c). The mean ε₁ first rises through zero at 1.11 eV, but with an ε₂ of 28 that is too damped to count as a plasmon. The lowest zero that is sharp, or has little loss, is the plasmon at 18.78 eV.", "Up to 8 eV, the mean ε₂ of the transitions between bands has local peaks of 39 at 0.8 eV and 24 at 2.8 eV. It is already over 1 at 0.3 eV, the lowest energy that is looked at, so no onset is given. A clear window, in which it stays under 1 just above the plasmon, is looked for only where the plasmon lies under 5 eV.", "At 633 nm, depending on the polarisation, it reflects 51% along a, 57% along b and 47% along c, a contrast of 9 points by the unrounded values.", "The absorption of a small sphere of it in water has no strong, clear peak between 0.5 and 5 eV, but rises to 29 μm² per μm³ by 5 eV. The sphere's plasmon needs ε₁ near −3.5 and a small ε₂.", "From 3.77 eV to 5.15 eV, ε₁ is negative for one polarisation and positive for another, and that is the widest of several such stretches. But to count as hyperbolic it has to be larger in size than ε₂ in both, and no such range is 0.05 eV wide. Within that stretch it comes nearest at 4.56 eV, where ε is 0.62 + 17i along a, 4.7 + 15i along b and −7.1 + 22i along c."]}, "run_times": {"this_property": ["r²SCAN single point with independent-particle optics (12 atoms, 375 k-points, 76 empty bands): 53 min on 4 vCPUs (Intel Xeon)."]}}